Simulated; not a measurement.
{"formula": "TiCl2", "space_group": "P-3m1", "property": "lattice thermal conductivity", "of": {"temperature_K": 600}, "method": {"name": "the phonons' Boltzmann equation with three-phonon, four-phonon and isotope scattering but none by spins, and wave-like tunnelling between branches, on forces from r²SCAN+U+rVV10", "program": "The DFT code, phono3py 4.13 and FourPhonon 1.3, with our own scripts for the force constants", "known_error": "In our tests near 300 K, some in PBEsol, crystals that were too anharmonic for this method or had imaginary modes came out at 0.3 to 4 times the measured value."}, "notes": ["Wavevectors q are in the reciprocal axes of the conventional cell.", "The remaining notes are on the crystal's structure and ground state.", "In our tests on five chlorides and bromides, the gap in r²SCAN with a U was up to 1.5 eV too narrow.", "r²SCAN+U+rVV10 can choose the wrong magnetic order, or give one to a crystal that really has none."], "caution": "Some of these results are doubtful; see the notes after them.", "values": {"conductivity_W_per_m_K": null}, "structure": {"cell": {"a": 3.705, "c": 5.792}, "sites": [["Ti", "1a", 0, 0, 0], ["Cl", "2d", "1/3", "2/3", 0.2416]], "relaxed_in": "r²SCAN+U+rVV10 (U = 1.4 eV on Ti)", "starting_structure": "a calculated one from the Materials Project"}, "ground_state": {"method": "r²SCAN+U+rVV10", "program": "dft", "energy_above_hull_meV_per_atom": 0, "magnetic_order": "antiferromagnetic", "kind_of_order_is_decided_in_this_method": false}, "notes_on_the_results": {"notes": ["The conductivity isn't settled, since in displacements as large as thermal motion's at 600 K the cubic forces are 31.8% of the harmonic ones, and we trust force constants of the lattice at rest only up to 30%. Its phonons' widths are on average 3.5% of their frequencies. The fitted force constants give no imaginary phonon.", "The solution itself came to 3.55 W/(m K), as a mean over directions. That and the figures below may be far off, and count as no values. In our tests, crystals that were too anharmonic mostly came out at 0.4 to 0.9 times their measured conductivities, but CuI at 4 times. The force constants were fitted to the forces in 92 randomly displaced supercells, with Born charges found by perturbation theory with PBEsol+U, on the crystal as relaxed in that, with a U of 4 eV on Ti.", "By direction, the solution came to 4.98 W/(m K) in the plane of a and b, and 0.69 along c. Across weak bonds the value is the least sure: in three layered crystals, other random supercells moved it by 11 to 24%, and the ratio of the best direction to the worst by up to 37%.", "The forces are those of the antiferromagnetic state that was calculated, at 0 K. Its spins or orbitals then have less symmetry than the crystal, so the fit averages the force constants over their domains, and misses the harmonic forces by 3.3%. Heat that the spins carry is left out, and so is their scattering of phonons. That scattering would lower the lattice's part, above all where the spins are disordered. In our test at 300 K, MnF₂, MnO and MnTe, and NiO and Fe₂O₃ with a U, came out at 0.7 to 1.4 times their measured conductivities, but Cr₂O₃ at 3.4 times.", "The heat capacity is 1.77 MJ/(m³ K). In displacements as large as classical thermal motion's, the cubic forces are 32% of the harmonic ones. The strongest bonds set that figure, which says little of a loosely held atom. Over all the modes, most of which carry little heat, the phonons' widths are on average 3.5% of their frequencies, and would be 2.2% without four-phonon scattering. Four-phonon collisions make 18% of the scattering of those that carry the heat.", "Half of the heat is carried by phonons below 68 cm⁻¹, and nine tenths below 122, in a spectrum that reaches 326 and whose widest gap runs from 150 to 174. Half is carried by free paths of over 12 nm, in modes that hold 5.0% of the heat capacity. Half is carried by phonons that are faster than 2.5 km/s, and half by those that live longer than 4.1 ps. These medians follow whichever modes still carry the heat, so more scattering can raise them. Those figures are of the mean over directions. In the worst one, half of the heat is carried by modes that hold 0.44% of the heat capacity, and the carriers' velocities have a median component that way of 1.2 km/s, and their lifetimes a median of 7.9 ps. In the best, those are 3.2%, 2.2 km/s and 3.9 ps.", "By frequency, in steps of 20 cm⁻¹ from zero, the shares of the heat are 4, 17, 18, 24, 15, 10 and 7%, with 5% above 140. By branch, counted from the lowest at each wavevector, the first 6 carry 23, 39, 34, 1, 1 and 0%, and the other 3 together 2%.", "These are the 8 modes with the largest shares of the heat on this mesh of 5,733 wavevectors, each with its number of equivalent wavevectors, its frequency, speed and lifetime, and their joint share: branch 3 at q = (1/21, 0, 0), ×6, 22 cm⁻¹, 4.4 km/s, 30 ps, 2.2%; branch 3 at q = (1/21, 0, 1/13), ×6, 23 cm⁻¹, 3.8 km/s, 33 ps, 1.6%; branch 2 at q = (1/21, 0, 0), ×6, 12 cm⁻¹, 2.7 km/s, 34 ps, 0.9%; branch 3 at q = (1/21, 1/21, 1/13), ×12, 39 cm⁻¹, 4.2 km/s, 7.6 ps, 0.7%; branch 1 at q = (0, 1/21, 1/13), ×6, 12 cm⁻¹, 2.2 km/s, 45 ps, 0.7%; branch 3 at q = (0, 0, 1/13), ×2, 13 cm⁻¹, 3.0 km/s, 63 ps, 0.7%; branch 3 at q = (0, 1/21, 1/13), ×6, 25 cm⁻¹, 4.1 km/s, 11 ps, 0.6%; branch 3 at q = (1/21, 1/21, 0), ×6, 38 cm⁻¹, 4.4 km/s, 8.9 ps, 0.5%. The modes nearest Γ also stand for the longer waves that the mesh misses, so their shares, and those of the lowest frequencies, depend on the mesh. The four-phonon rates are sampled at random, so the lifetime and share of a mode that is scattered mostly that way can be far off.", "It would be 31% higher without four-phonon scattering, 1% higher with one isotope of each element, and 13% lower by relaxation times, which treat every collision as resisting the flow. Tunnelling between modes gives 3% of it, or 0.10 W/(m K), which is left out of the shares of the heat above. Our own correction for the longest sound waves, which phono3py's mesh samples poorly, gives 4% of the conductivity. In grains of 100 nm, whose walls scatter every phonon, it is 3.05 W/(m K), or 86% as much. That includes 0.10 W/(m K) of tunnelling, which was calculated again with the walls' scattering added to the modes' widths. Of the heat in those grains, tunnelling aside, half is carried below 75 cm⁻¹ and nine tenths below 125, and the lowest three branches carry 95%. With tunnelling, the conductivity within such a grain is 4.30 W/(m K) along a, 4.30 along b and 0.55 along c.", "By the fitted force constants, the lowest optical mode at Γ is 191 cm⁻¹, moving the atoms mostly perpendicular to c, with 100% of its kinetic energy on Cl; and the lowest mode of the waves that double the cell, at A, is 30 cm⁻¹, moving the atoms mostly perpendicular to c, with 59% of its kinetic energy on Cl and 41% on Ti. Under 40 cm⁻¹ the fit can be off by tens of cm⁻¹, and can hide a weak instability. A mode can be low because its atoms are heavy, so these shares needn't show which atom is held most loosely.", "A separate calculation of its harmonic spectrum, by frozen waves, found no imaginary mode at its own wavevectors.", "The remaining notes are on the crystal's structure and ground state.", "The crystal's relaxation moved far from the starting structure.", "The lowest calculated mixture of competing phases rests on the fitted energy of Ti, with which that metal's compounds are usually off by 0.1 eV for each of its atoms, and seldom by over 0.3. Alloys and other metal-rich compounds of Ti are left out in r²SCAN+U+rVV10, and one of them might lower the mixture.", "The magnetic order is undecided, since the states that were compared may fill their orbitals differently.", "In its magnetic order, a distortion strains the crystal by up to 0.6%, which is averaged out in the structure that is given."]}, "run_times": {"this_property": ["Drawing of randomly displaced supercells: 1 s on 4 vCPUs (AMD EPYC).", "r²SCAN+U+rVV10 single point, 72 runs (spin-polarised): from 12 s (24 atoms, 2×2×2 k-mesh) to 26 s (30 atoms, 10 k-points) on 16 vCPUs, summing to 22 min.", "r²SCAN+U+rVV10 single point, 24 runs (spin-polarised): from 20 s (18 atoms, 2×2×2 k-mesh) to 48 s (30 atoms, 4 k-points) on 4 vCPUs (AMD EPYC), summing to 11 min.", "PBEsol+U single point, 4 runs (6 atoms, spin-polarised): from 4 s (36 k-points, light settings) to 7 s (72 k-points) on 4 vCPUs (AMD EPYC), summing to 21 s.", "PBEsol+U search for the lowest filling of the orbitals, 2 runs (6 atoms, 18 k-points, spin-polarised, light settings): 4 to 8 s each on 4 vCPUs (AMD EPYC).", "PBEsol+U relaxation, 2 runs (6 atoms, spin-polarised): 7 s (60 k-points, 2 steps) and 15 s (72 k-points, 8 steps) on 4 vCPUs (AMD EPYC).", "PBEsol+U relaxation (6 atoms, 240 k-points, spin-polarised, 2 steps): 7 s on 16 vCPUs (AMD EPYC).", "PBEsol+U single point with band energies (6 atoms, 240 k-points, bands at 141 k-points, spin-polarised): 8 s on 16 vCPUs (AMD EPYC).", "PBEsol+U single point with band energies (6 atoms, 240 k-points, bands at 35 k-points, spin-polarised): 11 s on 4 vCPUs (AMD EPYC).", "PBEsol+U DFPT permittivity and Born charges with their ground state (6 atoms, 60 k-points, further k-points of its own for the field's response, spin-polarised): 19 s on 16 vCPUs (AMD EPYC).", "phono3py and FourPhonon, phonon Boltzmann transport with three-phonon scattering and randomly sampled four-phonon processes, after a fit of force constants to given forces (3 atoms, 5,733 three-phonon q-points): 5.4 min on 16 vCPUs (AMD EPYC).", "Together these used 8.2 vCPU-hours."]}}